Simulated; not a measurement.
{"formula": "V2Ru3Zn", "space_group": "P4/mmm", "property": "plasma frequency and Fermi velocity", "method": {"name": "r²SCAN", "program": "The DFT code and BoltzTraP2 26.3.1", "known_error": "In our tests on 28 metals, its plasma frequencies missed the measured ones by 13% in the median and were mostly too high, most of all in the magnets Fe and FeSn, at 1.7 and 2.6 times the measured."}, "notes": ["BoltzTraP2 interpolated the bands from 576 irreducible k-points. The sums over the Fermi surface are at 300 K, without spin–orbit coupling. The plasma frequency is Drude's, unscreened. All electrons are taken to have one mean free path λ, which isn't calculated. Correlations that make electrons heavier are left out.", "These are the figures of the magnetic order that is given, and can change much with that order."], "caution": "The crystal's structure or ground state is in some doubt; see the notes after the results.", "values": {"plasma_frequency_eV": 3.42, "rms_fermi_velocity_1e5_m_per_s": 3.24, "resistivity_times_mean_free_path_1e-16_ohm_m2": 17.9, "lowest_plasma_frequency_eV": 1.27, "highest_plasma_frequency_eV": 4.09, "resistivity_times_mean_free_path_along_best_axis_1e-16_ohm_m2": 12.5, "resistivity_times_mean_free_path_along_worst_axis_1e-16_ohm_m2": 140, "spin_polarisation_of_current_percent": 6}, "structure": {"cell": {"a": 2.992, "c": 8.955}, "sites": [["V", "2g", 0, 0, 0.1744], ["Ru", "1c", 0.5, 0.5, 0], ["Ru", "2h", 0.5, 0.5, 0.3221], ["Zn", "1b", 0, 0, 0.5]], "relaxed_in": "r²SCAN", "starting_structure": "a calculated one from the Open Quantum Materials Database"}, "ground_state": {"method": "r²SCAN", "program": "dft", "energy_above_hull_meV_per_atom": 0, "magnetic_order": "ferromagnetic", "kind_of_order_is_decided_in_this_method": false}, "notes_on_the_results": {"notes": ["The plasma frequency is 4.09 eV in the ab plane and 1.27 along c, with a root mean square of 3.42.", "The resistivity times λ is 12.5 × 10⁻¹⁶ Ω m² in the ab plane and 140 along c, with a harmonic mean of 17.9.", "The mean plasma frequency is 2.49 eV for the majority spin and 2.34 eV for the minority spin, which add in squares. In these sums the two spins have 0.35 and 0.22 states per eV and atom, with root-mean-square velocities of 3.02 and 3.57 × 10⁵ m/s. With one relaxation time, the current's spin polarisation is 6%, in favour of the majority spin.", "The remaining notes are on the crystal's structure and ground state.", "DFT often gives a metal weak moments that the real one lacks, so this one's may not be real."]}, "run_times": {"this_property": ["r²SCAN single point with band energies (6 atoms, 1,152 k-points, bands at 105 k-points, spin-polarised): 29 s on 4 vCPUs (AMD EPYC).", "r²SCAN single point with band energies, 4 runs (6 atoms, 1,152 k-points, spin-polarised): from 11 s (bands at 234 k-points) to 20 s (bands at 320 k-points) on 16 vCPUs (AMD EPYC), summing to 68 s.", "BoltzTraP2, band interpolation and Boltzmann transport, 3 runs (6 atoms, 14 bands): from 10 s (105 irreducible k-points) to 20 s (576 irreducible k-points) on 4 vCPUs (AMD EPYC), summing to 40 s.", "Together these used 23 vCPU-minutes."]}}